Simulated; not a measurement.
{"formula": "Ba2BrCl3", "space_group": "P-4m2", "property": "electric field gradients and quadrupole couplings", "method": {"name": "r²SCAN+rVV10", "program": "dft", "known_error": "In our tests on 74 crystals, 83 quadrupole couplings of various elements lay typically 10% from the measured ones, and within 25% four times in five, though small ones can be far off."}, "notes": ["The gradients are for atoms at rest. Vzz is the tensor's principal value of largest size. A coupling is the size of eQVzz/h, for the isotope's tabulated quadrupole moment Q (Stone, IAEA, INDC(NDS)-0833, 2021). A site's number counts its element's sites in the structure's order.", "The remaining notes are on the crystal's structure and ground state.", "The gap of a halide in r²SCAN+rVV10 is typically 25 to 35% too narrow, by our tests."], "caution": "Some of these results are doubtful; see the notes after them.", "structure": {"cell": {"a": 5.224, "c": 7.391}, "sites": [["Ba", "2g", 0, 0.5, 0.2574], ["Br", "1a", 0, 0, 0], ["Cl", "1b", 0.5, 0.5, 0], ["Cl", "1c", 0.5, 0.5, 0.5], ["Cl", "1d", 0, 0, 0.5]], "relaxed_in": "r²SCAN+rVV10", "starting_structure": "a calculated one from the Open Quantum Materials Database"}, "values": {"sites": {"Ba": {"Vzz_1e21_V_per_m2": -0.77, "asymmetry": 0.96, "isotope": "137Ba", "quadrupole_coupling_size_MHz": 4.38, "highest_NQR_line_MHz": 2.5}, "Br": {"Vzz_1e21_V_per_m2": 0.8, "asymmetry": 0.0, "isotope": "79Br", "quadrupole_coupling_size_MHz": 5.99, "highest_NQR_line_MHz": 3.0}, "Cl1": {"Vzz_1e21_V_per_m2": 0.51, "asymmetry": 0.0, "Vzz_axis": "along c", "isotope": "35Cl", "quadrupole_coupling_size_MHz": 1.01, "highest_NQR_line_MHz": 0.506}, "Cl2": {"Vzz_1e21_V_per_m2": -0.36, "asymmetry": 0.0, "Vzz_axis": "along c", "isotope": "35Cl", "quadrupole_coupling_size_MHz": 0.706, "highest_NQR_line_MHz": 0.353}, "Cl3": {"Vzz_1e21_V_per_m2": -0.46, "asymmetry": 0.0, "Vzz_axis": "along c", "isotope": "35Cl", "quadrupole_coupling_size_MHz": 0.914, "highest_NQR_line_MHz": 0.457}}}, "ground_state": {"method": "r²SCAN+rVV10", "program": "dft", "energy_above_hull_meV_per_atom": 46, "magnetic_order": "none"}, "notes_on_the_results": {"notes": ["By Löwdin's projections, Cl1's p orbital along the axis of Vzz holds 1.84 electrons, and the two across it 1.85 each on average; Cl2's p orbital along the axis of Vzz holds 1.84 electrons, and the two across it 1.84 each on average; Cl3's p orbital along the axis of Vzz holds 1.84 electrons, and the two across it 1.84 each on average. These counts move charge from anions to cations, so they compare only between sites with like neighbours, and to about 0.03 electron. In our tests an imbalance of under 0.2 electron followed the gradient poorly.", "Where the asymmetry is near 1, Vzz's sign and axis say little."]}, "run_times": {"this_property": ["r²SCAN+rVV10 single point with electric field gradients (6 atoms, 245 k-points): 12 s on 4 vCPUs (Intel Xeon).", "r²SCAN+rVV10 single point (6 atoms, 245 k-points): 8 s on 4 vCPUs (AMD EPYC).", "Together these used 80 vCPU-seconds."]}}